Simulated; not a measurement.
{"series": "On fluorinated β-Ga₂O₃(010), with 11.6 F per nm², MCl₃ hands one Cl to one Ga atom, and leaves with one of the surface's halogen atoms", "what_changes": "the central atom M", "about": "These values are gathered from the members' own records, and the series may have further members that aren't given here. A pair of members is compared in the methods that have both. The methods disagree on it if two put it in opposite orders, each by more than any stated margin, and it's otherwise too close to tell if one is within that margin. Signs are counted likewise. A percentage is null where the mean size is within the margin. Agreement between methods doesn't show that they're right.", "quantities": [{"quantity": "the barrier from the lowest earlier minimum on the surface to the saddle, in eV", "methods_and_checks": ["A model of a step in thermal atomic layer etching. Materials and reagents are varied systematically, so this pair needn't be a known or workable etch. A star marks what is bound to the surface. Each gas is the one written molecule, though some would condense or form dimers, as those of Al and Ga do strongly. Plane-wave PAW DFT on slabs in the DFT code, with no zero-point terms. A learned potential proposed the structures, r²SCAN+rVV10 converged them, and any other method is a single point on those. This sort missed our check against the temperatures at which chlorosilanes begin to exchange Cl for F on fluoride powders, which tests only an order. Over 14 cases, the path's highest point over the free reagent in r²SCAN+rVV10 put 16 of 22 like pairs (73%) in the measured order, where the mark was 75% and chance gives 50%. No other reagent or sort of surface was tested. Si(CH₃)₄, which doesn't react, lay above SiCl₄ on 5 of the 5 fluorides that have both values, where the mark was 5 of 6. No single step's measured barrier was found. RPBE has no dispersion term, so can put a state that dispersion binds, as it does a large adsorbed molecule, far too high. The methods' agreement is therefore also counted without it. A search with twice the effort and another seed led DFT to a highest saddle or a product over 0.1 eV lower in 8 of 28 repeated cases (by up to 1.19 eV), and to another sort of outcome in 3. On bare oxides alone, it found a lower one in 4 of 7. "], "members": [{"member": "Al", "note": "F* + AlCl₃ → Cl* + AlFCl₂. Al goes to a bridging F that isn't bonded to that Ga atom. In r²SCAN+rVV10 this path's own products lie 1.2 eV above the saddle. No path was converged up to one of its minima, so a higher saddle may lie there. It's on the prepared surface, which can rebuild to a lower form. Its own record lists a doubt.", "r²SCAN+rVV10": 0.7, "HSE06-D3(BJ)": 0.69, "rev-vdW-DF2": 0.77, "RPBE": 1.03}, {"member": "B", "note": "F* + BCl₃ → Cl* + BFCl₂. B goes to a terminal F that isn't bonded to that Ga atom. Once the gas had left, the ligand moved to another atom. It's on the prepared surface, which can rebuild to a lower form. The path rises with no saddle."}, {"member": "Ga", "note": "F* + GaCl₃ → Cl* + GaFCl₂. Ga goes to a terminal F that isn't bonded to that Ga atom. The Ga–F bond is already made at the path's start, and its forming may have a barrier. In r²SCAN+rVV10 this path's own products lie 1.3 eV above the saddle. Once the gas had left, the ligand moved to another atom. It's on the prepared surface, which can rebuild to a lower form.", "r²SCAN+rVV10": 0.76, "HSE06-D3(BJ)": 0.8, "rev-vdW-DF2": 0.75, "RPBE": 0.81, "ωB97M-V": 0.71}, {"member": "P", "note": "F* + PCl₃ → Cl* + PFCl₂. P goes to a bridging F that isn't bonded to that Ga atom. It's on the prepared surface, which can rebuild to a lower form. Its own record lists a doubt.", "r²SCAN+rVV10": 0.57, "HSE06-D3(BJ)": 0.62, "rev-vdW-DF2": 0.52, "RPBE": 0.79, "ωB97M-V": 0.71}]}, {"quantity": "the largest rise on the whole way from the reactants to the products, any desorption included, in eV", "methods_and_checks": ["A model of a step in thermal atomic layer etching. Materials and reagents are varied systematically, so this pair needn't be a known or workable etch. A star marks what is bound to the surface. Each gas is the one written molecule, though some would condense or form dimers, as those of Al and Ga do strongly. Plane-wave PAW DFT on slabs in the DFT code, with no zero-point terms. A learned potential proposed the structures, r²SCAN+rVV10 converged them, and any other method is a single point on those. This sort missed our check against the temperatures at which chlorosilanes begin to exchange Cl for F on fluoride powders, which tests only an order. Over 14 cases, the path's highest point over the free reagent in r²SCAN+rVV10 put 16 of 22 like pairs (73%) in the measured order, where the mark was 75% and chance gives 50%. No other reagent or sort of surface was tested. Si(CH₃)₄, which doesn't react, lay above SiCl₄ on 5 of the 5 fluorides that have both values, where the mark was 5 of 6. No single step's measured barrier was found. RPBE has no dispersion term, so can put a state that dispersion binds, as it does a large adsorbed molecule, far too high. The methods' agreement is therefore also counted without it. A search with twice the effort and another seed led DFT to a highest saddle or a product over 0.1 eV lower in 8 of 28 repeated cases (by up to 1.19 eV), and to another sort of outcome in 3. On bare oxides alone, it found a lower one in 4 of 7. "], "members": [{"member": "Al", "note": "F* + AlCl₃ → Cl* + AlFCl₂. Al goes to a bridging F that isn't bonded to that Ga atom. In r²SCAN+rVV10 this path's own products lie 1.2 eV above the saddle. No path was converged up to one of its minima, so a higher saddle may lie there. It's on the prepared surface, which can rebuild to a lower form. In r²SCAN+rVV10 it is the leaving molecule's desorption (with any later settling of the surface), after the exchange, from the most strongly bound state that a separate search found, into which no path was calculated. Along the path alone it's 2.09 eV. Its own record lists a doubt.", "r²SCAN+rVV10": 2.59, "HSE06-D3(BJ)": 2.45, "rev-vdW-DF2": 2.13, "RPBE": 1.11, "ωB97M-V": 2.51}, {"member": "B", "note": "F* + BCl₃ → Cl* + BFCl₂. B goes to a terminal F that isn't bonded to that Ga atom. Once the gas had left, the ligand moved to another atom. The path was followed only to where the leaving halogen is still bonded to the surface, so a saddle may follow, and the rise may be larger. It's on the prepared surface, which can rebuild to a lower form. In r²SCAN+rVV10 it is the leaving molecule's desorption (with any later settling of the surface), after the exchange, from the most strongly bound state that a separate search found, into which no path was calculated. Along the path alone it's 0.63 eV. No saddle was found on its path. Its own record lists a doubt. ", "HSE06-D3(BJ)": 0.8, "rev-vdW-DF2": 0.6, "RPBE": 0.0, "ωB97M-V": 0.95}, {"member": "Ga", "note": "F* + GaCl₃ → Cl* + GaFCl₂. Ga goes to a terminal F that isn't bonded to that Ga atom. The Ga–F bond is already made at the path's start, and its forming may have a barrier. In r²SCAN+rVV10 this path's own products lie 1.3 eV above the saddle. Once the gas had left, the ligand moved to another atom. It's on the prepared surface, which can rebuild to a lower form. In r²SCAN+rVV10 it is the leaving molecule's desorption (with any later settling of the surface), after the exchange, from the most strongly bound state that a separate search found, into which no path was calculated. Along the path alone it's 2.02 eV.", "r²SCAN+rVV10": 2.18, "HSE06-D3(BJ)": 2.01, "rev-vdW-DF2": 1.65, "RPBE": 0.81, "ωB97M-V": 2.13}, {"member": "P", "note": "F* + PCl₃ → Cl* + PFCl₂. P goes to a bridging F that isn't bonded to that Ga atom. It's on the prepared surface, which can rebuild to a lower form. In r²SCAN+rVV10 it is the leaving molecule's desorption (with any later settling of the surface), after the exchange, from the most strongly bound state that a separate search found, into which no path was calculated. Along the path alone it's 0.63 eV. Its own record lists a doubt. ", "HSE06-D3(BJ)": 0.62, "rev-vdW-DF2": 0.53, "RPBE": 1.06}]}, {"quantity": "the saddle's energy from the gas, in eV", "methods_and_checks": ["A model of a step in thermal atomic layer etching. Materials and reagents are varied systematically, so this pair needn't be a known or workable etch. A star marks what is bound to the surface. Each gas is the one written molecule, though some would condense or form dimers, as those of Al and Ga do strongly. Plane-wave PAW DFT on slabs in the DFT code, with no zero-point terms. A learned potential proposed the structures, r²SCAN+rVV10 converged them, and any other method is a single point on those. This sort missed our check against the temperatures at which chlorosilanes begin to exchange Cl for F on fluoride powders, which tests only an order. Over 14 cases, the path's highest point over the free reagent in r²SCAN+rVV10 put 16 of 22 like pairs (73%) in the measured order, where the mark was 75% and chance gives 50%. No other reagent or sort of surface was tested. Si(CH₃)₄, which doesn't react, lay above SiCl₄ on 5 of the 5 fluorides that have both values, where the mark was 5 of 6. No single step's measured barrier was found. RPBE has no dispersion term, so can put a state that dispersion binds, as it does a large adsorbed molecule, far too high. The methods' agreement is therefore also counted without it. A search with twice the effort and another seed led DFT to a highest saddle or a product over 0.1 eV lower in 8 of 28 repeated cases (by up to 1.19 eV), and to another sort of outcome in 3. On bare oxides alone, it found a lower one in 4 of 7. "], "members": [{"member": "Al", "note": "F* + AlCl₃ → Cl* + AlFCl₂. Al goes to a bridging F that isn't bonded to that Ga atom. In r²SCAN+rVV10 this path's own products lie 1.2 eV above the saddle. No path was converged up to one of its minima, so a higher saddle may lie there. It's on the prepared surface, which can rebuild to a lower form. Its own record lists a doubt.", "r²SCAN+rVV10": -1.86, "HSE06-D3(BJ)": -1.79, "rev-vdW-DF2": -1.38, "RPBE": -0.03, "ωB97M-V": -1.74}, {"member": "B", "note": "F* + BCl₃ → Cl* + BFCl₂. B goes to a terminal F that isn't bonded to that Ga atom. Once the gas had left, the ligand moved to another atom. It's on the prepared surface, which can rebuild to a lower form. The path rises with no saddle."}, {"member": "Ga", "note": "F* + GaCl₃ → Cl* + GaFCl₂. Ga goes to a terminal F that isn't bonded to that Ga atom. The Ga–F bond is already made at the path's start, and its forming may have a barrier. In r²SCAN+rVV10 this path's own products lie 1.3 eV above the saddle. Once the gas had left, the ligand moved to another atom. It's on the prepared surface, which can rebuild to a lower form.", "r²SCAN+rVV10": -1.24, "HSE06-D3(BJ)": -1.09, "rev-vdW-DF2": -0.82, "RPBE": 0.34, "ωB97M-V": -1.2}, {"member": "P", "note": "F* + PCl₃ → Cl* + PFCl₂. P goes to a bridging F that isn't bonded to that Ga atom. It's on the prepared surface, which can rebuild to a lower form. Its own record lists a doubt.", "r²SCAN+rVV10": -0.29, "HSE06-D3(BJ)": -0.2, "rev-vdW-DF2": -0.16, "RPBE": 1.06, "ωB97M-V": -0.11}], "agreement": {"margin": 0.03, "all methods but RPBE": {"on_each_member's_sign": {"agree": 3, "disagree": 0}, "on_each_pair's_order": {"agree": 3, "disagree": 0}}, "all methods": {"on_each_member's_sign": {"agree": 0, "disagree": 2, "too_close_to_tell": 1}, "on_each_pair's_order": {"agree": 3, "disagree": 0}}, "HSE06-D3(BJ) against r²SCAN+rVV10": {"on_each_member's_sign": {"agree": 3, "disagree": 0}, "on_each_pair's_order": {"agree": 3, "disagree": 0}, "mean_difference": 0.103, "mean_absolute_difference_as_percent_of_the_mean_size": 9.1, "mean_absolute_difference_in_changes_between_members_as_percent_of_their_mean_size": 5.1}, "rev-vdW-DF2 against r²SCAN+rVV10": {"on_each_member's_sign": {"agree": 3, "disagree": 0}, "on_each_pair's_order": {"agree": 3, "disagree": 0}, "mean_difference": 0.343, "mean_absolute_difference_as_percent_of_the_mean_size": 30.4, "mean_absolute_difference_in_changes_between_members_as_percent_of_their_mean_size": 22.3}, "ωB97M-V against r²SCAN+rVV10": {"on_each_member's_sign": {"agree": 3, "disagree": 0}, "on_each_pair's_order": {"agree": 3, "disagree": 0}, "mean_difference": 0.113, "mean_absolute_difference_as_percent_of_the_mean_size": 10.0, "mean_absolute_difference_in_changes_between_members_as_percent_of_their_mean_size": 8.9}, "RPBE against r²SCAN+rVV10": {"on_each_member's_sign": {"agree": 0, "disagree": 2, "too_close_to_tell": 1}, "on_each_pair's_order": {"agree": 3, "disagree": 0}, "mean_difference": 1.59, "mean_absolute_difference_as_percent_of_the_mean_size": 140.4, "mean_absolute_difference_in_changes_between_members_as_percent_of_their_mean_size": 30.6}}}, {"quantity": "the adsorption energy, in eV", "methods_and_checks": ["A model of a step in thermal atomic layer etching. Materials and reagents are varied systematically, so this pair needn't be a known or workable etch. A star marks what is bound to the surface. Each gas is the one written molecule, though some would condense or form dimers, as those of Al and Ga do strongly. Plane-wave PAW DFT on slabs in the DFT code, with no zero-point terms. A learned potential proposed the structures, r²SCAN+rVV10 converged them, and any other method is a single point on those. This sort missed our check against the temperatures at which chlorosilanes begin to exchange Cl for F on fluoride powders, which tests only an order. Over 14 cases, the path's highest point over the free reagent in r²SCAN+rVV10 put 16 of 22 like pairs (73%) in the measured order, where the mark was 75% and chance gives 50%. No other reagent or sort of surface was tested. Si(CH₃)₄, which doesn't react, lay above SiCl₄ on 5 of the 5 fluorides that have both values, where the mark was 5 of 6. No single step's measured barrier was found. RPBE has no dispersion term, so can put a state that dispersion binds, as it does a large adsorbed molecule, far too high. The methods' agreement is therefore also counted without it. A search with twice the effort and another seed led DFT to a highest saddle or a product over 0.1 eV lower in 8 of 28 repeated cases (by up to 1.19 eV), and to another sort of outcome in 3. On bare oxides alone, it found a lower one in 4 of 7. "], "members": [{"member": "Al", "note": "F* + AlCl₃ → Cl* + AlFCl₂. The gas is bound as an adduct, by its Al to the surface's F. It's on the prepared surface, which can rebuild to a lower form. Its own record lists a doubt.", "r²SCAN+rVV10": -2.55, "HSE06-D3(BJ)": -2.47, "rev-vdW-DF2": -2.15, "RPBE": -1.06, "ωB97M-V": -2.47}, {"member": "B", "note": "F* + BCl₃ → Cl* + BFCl₂. The gas is bound as an adduct, by its B to the surface's F. Once the gas had left, the ligand moved to another atom. It's on the prepared surface, which can rebuild to a lower form. Its own record lists a doubt.", "r²SCAN+rVV10": -1.56, "HSE06-D3(BJ)": -1.49, "rev-vdW-DF2": -1.26, "RPBE": -0.19, "ωB97M-V": -1.53}, {"member": "Ga", "note": "F* + GaCl₃ → Cl* + GaFCl₂. The gas is bound as an adduct, by its Ga to the surface's F. Once the gas had left, the ligand moved to another atom. It's on the prepared surface, which can rebuild to a lower form.", "r²SCAN+rVV10": -2.0, "HSE06-D3(BJ)": -1.88, "rev-vdW-DF2": -1.57, "RPBE": -0.47, "ωB97M-V": -1.91}, {"member": "P", "note": "F* + PCl₃ → Cl* + PFCl₂. It's on the prepared surface, which can rebuild to a lower form. Its own record lists a doubt.", "r²SCAN+rVV10": -0.86, "HSE06-D3(BJ)": -0.82, "rev-vdW-DF2": -0.68, "RPBE": 0.27, "ωB97M-V": -0.82}], "agreement": {"margin": 0.03, "all methods but RPBE": {"on_each_member's_sign": {"agree": 4, "disagree": 0}, "on_each_pair's_order": {"agree": 6, "disagree": 0}}, "all methods": {"on_each_member's_sign": {"agree": 3, "disagree": 1}, "on_each_pair's_order": {"agree": 6, "disagree": 0}}, "HSE06-D3(BJ) against r²SCAN+rVV10": {"on_each_member's_sign": {"agree": 4, "disagree": 0}, "on_each_pair's_order": {"agree": 6, "disagree": 0}, "mean_difference": 0.0775, "mean_absolute_difference_as_percent_of_the_mean_size": 4.4, "mean_absolute_difference_in_changes_between_members_as_percent_of_their_mean_size": 4.5}, "rev-vdW-DF2 against r²SCAN+rVV10": {"on_each_member's_sign": {"agree": 4, "disagree": 0}, "on_each_pair's_order": {"agree": 6, "disagree": 0}, "mean_difference": 0.327, "mean_absolute_difference_as_percent_of_the_mean_size": 18.8, "mean_absolute_difference_in_changes_between_members_as_percent_of_their_mean_size": 15.4}, "ωB97M-V against r²SCAN+rVV10": {"on_each_member's_sign": {"agree": 4, "disagree": 0}, "on_each_pair's_order": {"agree": 6, "disagree": 0}, "mean_difference": 0.06, "mean_absolute_difference_as_percent_of_the_mean_size": 3.4, "mean_absolute_difference_in_changes_between_members_as_percent_of_their_mean_size": 4.0}, "RPBE against r²SCAN+rVV10": {"on_each_member's_sign": {"agree": 3, "disagree": 1}, "on_each_pair's_order": {"agree": 6, "disagree": 0}, "mean_difference": 1.38, "mean_absolute_difference_as_percent_of_the_mean_size": 79.2, "mean_absolute_difference_in_changes_between_members_as_percent_of_their_mean_size": 24.0}}}, {"quantity": "the reaction energy, in eV", "methods_and_checks": ["A model of a step in thermal atomic layer etching. Materials and reagents are varied systematically, so this pair needn't be a known or workable etch. A star marks what is bound to the surface. Each gas is the one written molecule, though some would condense or form dimers, as those of Al and Ga do strongly. Plane-wave PAW DFT on slabs in the DFT code, with no zero-point terms. A learned potential proposed the structures, r²SCAN+rVV10 converged them, and any other method is a single point on those. This sort missed our check against the temperatures at which chlorosilanes begin to exchange Cl for F on fluoride powders, which tests only an order. Over 14 cases, the path's highest point over the free reagent in r²SCAN+rVV10 put 16 of 22 like pairs (73%) in the measured order, where the mark was 75% and chance gives 50%. No other reagent or sort of surface was tested. Si(CH₃)₄, which doesn't react, lay above SiCl₄ on 5 of the 5 fluorides that have both values, where the mark was 5 of 6. No single step's measured barrier was found. RPBE has no dispersion term, so can put a state that dispersion binds, as it does a large adsorbed molecule, far too high. The methods' agreement is therefore also counted without it. A search with twice the effort and another seed led DFT to a highest saddle or a product over 0.1 eV lower in 8 of 28 repeated cases (by up to 1.19 eV), and to another sort of outcome in 3. On bare oxides alone, it found a lower one in 4 of 7. "], "members": [{"member": "Al", "note": "F* + AlCl₃ → Cl* + AlFCl₂. It's on the prepared surface, which can rebuild to a lower form. Its own record lists a doubt.", "r²SCAN+rVV10": -0.62, "HSE06-D3(BJ)": -0.69, "rev-vdW-DF2": -0.63, "RPBE": -0.43, "ωB97M-V": -0.61}, {"member": "B", "note": "F* + BCl₃ → Cl* + BFCl₂. It's on the prepared surface, which can rebuild to a lower form. The surface after is in the lowest form that was found with the ligand on that atom, and not the path's own. Its own record lists a doubt.", "r²SCAN+rVV10": -0.99, "RPBE": -0.76, "HSE06-D3(BJ)": -1.07, "ωB97M-V": -1.0}, {"member": "Ga", "note": "F* + GaCl₃ → Cl* + GaFCl₂. It's on the prepared surface, which can rebuild to a lower form. The surface after is in the lowest form that was found with the ligand on that atom, and not the path's own.", "r²SCAN+rVV10": -0.04, "rev-vdW-DF2": -0.04, "RPBE": 0.11, "HSE06-D3(BJ)": -0.1, "ωB97M-V": -0.02}, {"member": "P", "note": "F* + PCl₃ → Cl* + PFCl₂. It's on the prepared surface, which can rebuild to a lower form. The surface after is in the lowest form that was found with the ligand on that atom, and not the path's own. Its own record lists a doubt.", "r²SCAN+rVV10": -0.69, "rev-vdW-DF2": -0.63, "RPBE": -0.45, "HSE06-D3(BJ)": -0.76}]}]}